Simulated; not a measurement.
{"formula": "Na2AgCuCl4", "space_group": "Pmn2_1", "property": "orbital make-up of the electronic states", "method": {"name": "r²SCAN+rVV10, with Löwdin's projections of the states", "program": "our DFT code", "known_error": "In our tests on 61 crystals, our DFT code and VASP agreed within 0.05 eV on a centre and 1 point on a share nine times in ten, but another choice of orbitals often changes a share by 10 to 60% of itself, and typically moves a centre by 0.1 eV, or by 0.3 for an early metal's d and 0.7 for a metal's p."}, "notes": ["Our DFT code projects the states on free atoms' orbitals, made orthogonal by Löwdin's method, and our own script averages over energy, so counts and shares are approximate.", "A shell's centre is the mean energy of the middle 80% of its filled states, over all its element's atoms, and its marks are the means around their 10% and 90% points. Its count includes its share of the bonds, so a formally empty shell has one too.", "Energies are from the valence-band top, and states are counted down to −12 eV, or −17 for Cl 3p. A shell may have gaps between its marks, so its centre is a mean and needn't be a level. Weight in a distant band can pull a mark far out, and the centre too.", "The shares of the highest filled and the lowest empty state are means over any states that are degenerate with them. Those within 0.3 eV can differ, since a flatter band nearby can outweigh that state.", "The remaining notes are on the crystal's structure and ground state.", "r²SCAN binds monovalent Cu in halides too weakly against divalent Cu and the metal, by 0.3 to 0.5 eV for each Cu atom in our tests against measurement. So it makes the real CuCl, CuBr and CuI unstable, and halides with less Cu too stable.", "r²SCAN+rVV10 puts Cu's and Ag's filled d levels too high, so such a compound's gap is typically 1 to 2 eV too narrow, and can close."], "caution": "Some of these results are doubtful; see the notes after them.", "values": {"filled_shells": {"Ag 4d": {"electrons_per_atom": 9.9, "centre_eV": -3.11, "lower_mark_eV": -4.9, "upper_mark_eV": -2.0}, "Cu 3d": {"electrons_per_atom": 9.8, "centre_eV": -0.6, "lower_mark_eV": -2.6, "upper_mark_eV": -0.1}, "Cl 3p": {"electrons_per_atom": 5.7, "centre_eV": -4.05, "lower_mark_eV": -5.3, "upper_mark_eV": -2.1}}, "shares_within_0.3_eV_of_the_valence_band_top_percent": {"Cu 3d": 77, "Cl 3p": 18, "Ag 4d": 2, "the rest": 3}, "shares_within_0.3_eV_of_the_conduction_band_bottom_percent": {"Cl 3p": 6, "Cu 3d": 2, "Ag 4d": 1, "the rest": 91}, "shares_of_the_highest_filled_state_percent": {"Cu 3d": 74, "Cl 3p": 22, "Ag 4d": 3, "the rest": 2}, "shares_of_the_lowest_empty_state_percent": {"Cu 3d": 3, "Cl 3p": 3, "the rest": 94}}, "structure": {"cell": {"a": 7.704, "b": 6.411, "c": 6.918}, "sites": [["Na", "4b", 0.2448, 0.3387, 0], ["Ag", "2a", 0, 0.1218, 0.5298], ["Cu", "2a", 0, 0.7831, 0.9644], ["Cl", "2a", 0, 0.4629, 0.7233], ["Cl", "2a", 0, 0.5719, 0.2196], ["Cl", "4b", 0.2301, 0.9437, 0.816]], "relaxed_in": "r²SCAN+rVV10", "starting_structure": "a calculated one from the Alexandria database"}, "ground_state": {"method": "r²SCAN+rVV10", "program": "our DFT code", "energy_above_hull_meV_per_atom": 70, "magnetic_order": "none"}, "notes_on_the_results": {"notes": ["The rest of the states lies in shells that aren't named, such as most elements' outer s, or in no orbital, as between the atoms. At the conduction-band bottom it is so large that the named shells are a poor description. Most metals' empty p shells aren't projected on, so their neighbours' counts and shares take in part of that weight.", "The remaining notes are on the crystal's structure and ground state.", "The crystal's relaxation moved far from the starting structure."]}, "run_times": {"this_property": ["Our DFT code, r²SCAN+rVV10 single point with density of states (16 atoms, 4×4×4 k-mesh, 576-point k-mesh for the density of states): 76 s on 16 vCPUs (Intel Xeon)."]}}